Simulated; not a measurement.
{"formula": "MgHgSn2P4", "space_group": "I-4", "property": "point defect", "of": {"defect": "Hg on Mg's site"}, "method": {"name": "HSE06 supercell at one k-point, with the atoms held where r²SCAN+rVV10 left them after a search in PBEsol, and corrected for its size", "program": "VASP 6.6.1, with our DFT code for the band gap and the permittivities, and pydefect 0.10.1 for the correction"}, "notes": ["Charges from +2 to −2 were calculated, in a supercell of 48 atoms whose images lie 10.9 Å apart. There, at one mean-value k-point, away from Γ, VASP relaxed 17 defect structures with PBEsol, and then, with r²SCAN+rVV10, the best at each charge that the defect held. A relaxation stops, often at its first step in the second functional, once it is predicted to gain under 4 meV more in the first or 8 meV in the second, and that gain is counted. One that runs out of steps may have up to 50 meV left. The size correction (after Kumagai and Oba) uses a static permittivity of 13.6 to 13.9 by axis.", "An electron that might trap itself beside it wasn't sought. Only the nearest neighbours are listed, so longer bonds may be left out.", "The remaining notes are on the crystal's structure and ground state.", "Without spin–orbit coupling, a narrow gap in r²SCAN+rVV10 of a compound of Sb, Te, Hg or Tl can be too wide as well as too narrow."], "structure": {"cell": {"a": 5.889, "c": 11.505}, "sites": [["Mg", "2a", 0, 0, 0], ["Hg", "2c", 0, 0.5, 0.25], ["Sn", "2b", 0, 0, 0.5], ["Sn", "2d", 0, 0.5, 0.75], ["P", "8g", 0.2457, 0.2527, 0.6237]], "relaxed_in": "r²SCAN+rVV10", "starting_structure": "a calculated one from the Open Quantum Materials Database"}, "values": {"host_band_gap_eV": 1.35, "stable_charges": [0], "transition_levels": []}, "ground_state": {"method": "r²SCAN+rVV10", "program": "our DFT code", "energy_above_hull_meV_per_atom": 43, "magnetic_order": "none"}, "notes_on_the_results": {"notes": ["VASP then ran HSE06 on one of the defect's structures and on the perfect cell, with the atoms held. Those are the states that were stable in r²SCAN or might become so, and the hybrid hasn't tested any other charge. The valence-band top is the perfect cell's highest level, moved by r²SCAN's step from its k-point to the true top, and the gap of 1.3 eV is HSE06's by our DFT code. These values leave out spin–orbit coupling, which narrows the ground state's gap by 0.02 eV.", "The defect is neutral at every Fermi level, with no level found in the gap. No positive state was found to be stable in the gap. No negative state was found to be stable in the gap.", "Counting from the valence-band top, the study from r²SCAN+rVV10's energies, in the same gap, has no level in the gap.", "At a charge of 0, it has 4 P at 2.54 Å, where Mg had 4 P at 2.53 Å."], "on_the_method": {"known_error": "This sort of defect wasn't checked systematically, but donors' levels deeper than 0.1 eV were 0.3 eV from measured ones on average, and anion vacancies' 0.5 eV."}}, "run_times": {"this_property": ["Our DFT code, r²SCAN single point, 2 runs (8 atoms): 6 s (4×4×4 k-mesh) and 10 s (200 k-points) on 4 vCPUs (AMD EPYC).", "Our DFT code, r²SCAN single point with band energies, 2 runs (8 atoms, 4×4×4 k-mesh): 6 s (bands at 18 k-points) and 11 s (bands at 62 k-points) on 4 vCPUs (AMD EPYC).", "Our DFT code, HSE06 single point with band energies (8 atoms, 75 k-points, bands at 2 k-points): 27 s on 16 vCPUs (AMD EPYC 9R45).", "Our DFT code, r²SCAN single point with band energies (8 atoms, 5×5×5 k-mesh, bands at 4 k-points): 28 s on 4 vCPUs (AMD EPYC 7R43).", "Our DFT code, r²SCAN DFPT Γ-point phonons, permittivity and Born charges with their ground state (8 atoms, 128 k-points, 9×9×9 k-mesh for the density and further k-points of its own for the field's response): 85 s on 16 vCPUs (Intel Xeon).", "pydefect, finite-size charge corrections, 15 runs: 2 to 3 s each on 4 vCPUs (AMD EPYC), summing to 31 s.", "Its runs, timed or not, include those on the perfect crystal, and the semilocal search for the defect's structures."]}}